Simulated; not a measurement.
{"material": "amorphous SiO₂/largely crystalline HfO₂ with an oxide layer of Hg", "family": "dipole layers between amorphous silica and largely crystalline hafnia", "design": {"dopant": "Hg", "codopant": null, "share": 50}, "added_cations_1e14_per_cm2": {"Hg": 7.26}, "method": "Learned potentials made this structure. NEP89 quenched the two films, and PET-MAD relaxed them, and then, with every mass set to 25 u, melted the middle of the stack at 5000 K, held it at 3200 K for 4.5 ps, cooled it to 1400 K in 9 ps and then to 100 K, and relaxed it. r²SCAN at 500 eV (PAW, Γ point, dipole correction) then relaxed it for up to 12 steps, towards 0.12 eV/Å. Atoms tagged 0 stayed where the potentials put them, and those tagged 2 moved as one body. The undoped stacks' and crystalline oxides' values were calculated beforehand in the DFT code, with the same PAW files. A threshold shift is the vacuum step of a blank, which is the same stack with a layer of HfO₂, less this stack's.", "check_against_measurements": "This method missed its check: for six elements, differences between mean shifts were 0.32 V off, where 0.25 was allowed and predicting no change gives 0.44. That supports a large change's direction, and not its size. The other quantities are unchecked. No measured shift was compared for Hg.", "limits": "There is no silicon channel, gate metal or fixed charge, and the layer was put at the interface by hand. The potentials have no explicit long-range electrostatics. PET-MAD's energies favour large dipoles more than r²SCAN's do, so it probably exaggerates differences between layers. The slab's free faces can set its gap. The melt's height is fixed by an assumed volume for each oxide, which the added thickness mostly repeats.", "note": "This is one small glass. Its step scatters from glass to glass by 0.6 to 1.2 V, depending on the layer, so only the mean of many is a prediction. A state's shares are as the DFT code divides it among the atoms, and another division would give other shares.", "zero_of_the_shifts": "The blank only adds HfO₂ to HfO₂, which should shift nothing, yet its vacuum step lies 0.26 ± 0.05 V from that of the stack with no layer, for an unknown cause. So the zero of these shifts is unsure by about that much, and those from the blank were mostly more negative than the measured ones.", "left_out_of_the_mean_because": "the gap was under 0.2 eV", "r2SCAN": {"vacuum_step_hafnia_less_silica_eV": -1.064, "slab_gap_eV": 0.006, "highest_filled_state_shares": {"Si": 0.02, "O": 0.82, "Hf": 0.02, "Hg": 0.15}, "lowest_empty_state_shares": {"Si": 0.01, "O": 0.9, "Hf": 0.03, "Hg": 0.06}, "threshold_shift_V": -0.48, "largest_force_left_eV_per_angstrom": 0.102, "dopants": {"Hg": {"effective_coordination_number": 2.24, "oxygen_bond_angstrom": 2.123, "share_of_its_oxygens_on_Si": 0.6, "share_of_its_oxygens_on_Hf": 0.53}}, "Si_O_Si_bridges": 44, "oxygens_on_one_Si": 8, "O_O_bonds": 0}, "structure_from_the_learned_potentials": {"cell_angstrom": [10.5, 10.5, 29.0], "elements": "Si O Si Si Si O O O O Si O O Si O O O O O Si O O Si O O Si Si O Si O Si O O O O Si O O Si O Si O O O Si Si O Si Si Si O Si O O O Si O O O O O O O O Si O O O O O Si O O Hf O Hf O O O O O O Hf O O O Hf Hf O Hf O O Hf Hf Hf O O Hf O Hf O O Hf Hf Hf O Hf O O O Hf O O Hf Hf Hf O O O O O O Hf O O Hf O O O O O O O O O O Hf O O Hf Hf O O O O O Hg O Hg Hg O Hg Hg Hg O O O Hg O Hg O", "tags": "0000100111000100000111001101100111011011100001101100001110011011110010002212121222122121222221112111211221222211221221211221112222211111121111111111111111111111", "positions_angstrom": [[8.664, 9.329, 6.226], [10.185, 8.838, 6.165], [7.684, 6.596, 6.079], [7.259, 2.282, 8.505], [8.018, 8.875, 11.669], [2.057, 10.131, 6.147], [5.978, 1.662, 7.711], [2.798, 5.479, 11.401], [4.489, 7.403, 11.959], [2.753, 2.351, 9.109], [9.453, 3.037, 5.232], [3.985, 9.291, 7.622], [4.941, 5.082, 6.252], [10.15, 10.274, 9.54], [10.035, 4.465, 7.482], [1.264, 8.725, 8.211], [8.048, 9.364, 7.746], [1.68, 3.224, 8.278], [7.469, 8.053, 8.546], [1.841, 9.26, 10.773], [3.623, 7.26, 9.476], [9.673, 8.651, 14.26], [6.226, 5.941, 5.736], [8.746, 0.332, 5.616], [5.237, 4.347, 9.178], [3.981, 6.395, 10.813], [8.416, 2.32, 7.39], [9.161, 0.757, 10.341], [4.121, 3.183, 9.351], [5.539, 1.998, 6.166], [4.389, 0.881, 5.895], [0.409, 6.188, 12.204], [10.337, 7.643, 10.049], [7.8, 1.288, 9.638], [3.386, 0.126, 6.937], [2.106, 1.985, 10.548], [0.436, 5.056, 9.864], [2.026, 5.938, 6.1], [8.595, 10.412, 11.613], [4.99, 8.959, 11.834], [6.731, 3.68, 9.133], [6.88, 1.986, 5.243], [7.811, 8.13, 5.478], [4.512, 8.522, 8.924], [0.859, 4.606, 8.395], [9.928, 2.14, 10.766], [0.854, 2.23, 11.573], [1.22, 8.806, 6.589], [1.636, 5.181, 12.495], [5.181, 5.349, 10.436], [9.922, 4.499, 5.853], [8.8, 5.603, 5.457], [1.813, 5.718, 7.701], [5.887, 7.891, 8.405], [10.165, 6.21, 10.745], [1.042, 3.681, 12.255], [4.29, 9.878, 12.928], [4.932, 5.23, 7.856], [3.539, 5.602, 5.634], [8.991, 8.196, 12.816], [0.738, 1.153, 12.752], [0.9, 5.006, 5.336], [4.85, 9.422, 10.256], [0.718, 8.998, 9.715], [7.825, 8.302, 10.135], [6.548, 8.936, 12.298], [4.967, 3.49, 5.942], [1.839, 7.519, 5.847], [9.411, 7.808, 15.628], [8.409, 1.913, 5.819], [7.998, 6.759, 7.694], [3.024, 1.074, 8.18], [6.276, 5.223, 22.242], [7.388, 3.474, 21.951], [2.873, 10.288, 19.754], [10.11, 10.471, 21.754], [0.923, 5.266, 20.128], [7.719, 1.724, 23.765], [2.986, 1.537, 15.411], [4.91, 1.721, 23.717], [10.108, 3.466, 21.75], [3.612, 10.471, 23.34], [8.846, 1.445, 19.818], [2.14, 10.47, 21.948], [7.39, 10.476, 21.952], [10.267, 0.159, 19.334], [1.025, 1.72, 22.231], [1.703, 3.105, 17.703], [1.026, 8.721, 22.233], [2.468, 8.722, 23.763], [2.467, 1.723, 23.757], [8.864, 3.471, 23.338], [1.026, 5.22, 22.232], [5.108, 3.346, 19.526], [4.147, 8.314, 16.235], [6.192, 1.757, 20.012], [6.277, 8.725, 22.24], [9.514, 8.786, 18.692], [5.452, 8.864, 18.218], [6.851, 3.691, 18.344], [4.86, 10.474, 21.757], [4.221, 6.578, 19.852], [0.09, 7.098, 19.414], [8.864, 10.473, 23.34], [7.721, 5.222, 23.768], [8.548, 9.222, 16.976], [10.162, 1.722, 23.71], [4.911, 5.222, 23.716], [2.139, 6.971, 21.95], [6.274, 1.724, 22.241], [8.813, 9.972, 14.826], [5.984, 5.302, 20.113], [3.613, 6.97, 23.342], [3.61, 3.471, 23.34], [7.58, 1.592, 18.382], [10.107, 6.97, 21.75], [4.91, 8.72, 23.713], [7.153, 7.855, 17.454], [2.467, 5.221, 23.762], [4.213, 0.052, 18.198], [5.106, 6.674, 18.132], [8.866, 6.971, 23.341], [7.72, 8.727, 23.767], [1.232, 6.959, 17.821], [1.793, 3.482, 19.599], [3.453, 4.736, 19.623], [4.859, 6.971, 21.757], [10.162, 5.219, 23.707], [4.859, 3.471, 21.758], [2.139, 3.473, 21.945], [10.162, 8.716, 23.709], [4.656, 2.94, 17.454], [6.854, 10.328, 17.661], [8.97, 6.098, 18.899], [9.338, 0.55, 17.54], [3.05, 1.606, 17.369], [3.532, 8.427, 19.471], [7.388, 6.974, 21.957], [6.152, 3.663, 16.253], [7.126, 5.947, 18.323], [1.071, 8.974, 20.166], [1.653, 0.217, 18.224], [7.729, 3.214, 13.799], [7.131, 5.337, 16.427], [4.907, 4.536, 14.917], [4.565, 6.442, 15.492], [3.407, 2.068, 19.618], [9.26, 3.791, 15.774], [8.178, 4.423, 12.282], [0.775, 8.888, 14.092], [8.349, 1.274, 14.021], [2.645, 3.387, 14.713], [2.384, 10.457, 12.702], [6.063, 8.503, 20.042], [7.603, 2.285, 16.303], [8.616, 5.774, 10.91], [2.333, 8.652, 15.386], [2.123, 5.259, 14.036], [0.331, 5.638, 16.54], [1.018, 1.646, 20.197]]}, "structure_after_r2SCAN": {"cell_angstrom": [10.5, 10.5, 29.0], "elements": "Si O Si Si Si O O O O Si O O Si O O O O O Si O O Si O O Si Si O Si O Si O O O O Si O O Si O Si O O O Si Si O Si Si Si O Si O O O Si O O O O O O O O Si O O O O O Si O O Hf O Hf O O O O O O Hf O O O Hf Hf O Hf O O Hf Hf Hf O O Hf O Hf O O Hf Hf Hf O Hf O O O Hf O O Hf Hf Hf O O O O O O Hf O O Hf O O O O O O O O O O Hf O O Hf Hf O O O O O Hg O Hg Hg O Hg Hg Hg O O O Hg O Hg O", "tags": "0000100111000100000111001101100111011011100001101100001110011011110010002212121222122121222221112111211221222211221221211221112222211111121111111111111111111111", "positions_angstrom": [[8.664, 9.329, 6.226], [10.185, 8.838, 6.165], [7.684, 6.596, 6.079], [7.259, 2.282, 8.505], [8.028, 8.831, 11.606], [2.057, 10.131, 6.147], [5.978, 1.662, 7.711], [2.787, 5.45, 11.299], [4.489, 7.372, 11.951], [2.762, 2.356, 9.094], [9.453, 3.037, 5.232], [3.985, 9.291, 7.622], [4.941, 5.082, 6.252], [10.169, 10.268, 9.544], [10.035, 4.465, 7.482], [1.264, 8.725, 8.211], [8.048, 9.364, 7.746], [1.68, 3.224, 8.278], [7.469, 8.053, 8.546], [1.9, 9.286, 10.73], [3.613, 7.27, 9.471], [9.903, 8.439, 13.949], [6.226, 5.941, 5.736], [8.746, 0.332, 5.616], [5.245, 4.343, 9.169], [3.99, 6.378, 10.78], [8.416, 2.32, 7.39], [9.148, 0.749, 10.3], [4.123, 3.186, 9.362], [5.539, 1.998, 6.166], [4.389, 0.881, 5.895], [0.416, 6.145, 12.2], [10.378, 7.628, 10.064], [7.778, 1.259, 9.622], [3.386, 0.126, 6.937], [2.099, 1.956, 10.525], [0.415, 5.041, 9.865], [2.026, 5.938, 6.1], [8.576, 10.385, 11.564], [5.022, 8.918, 11.824], [6.738, 3.677, 9.14], [6.88, 1.986, 5.243], [7.811, 8.13, 5.478], [4.512, 8.522, 8.924], [0.859, 4.606, 8.395], [9.897, 2.143, 10.72], [0.83, 2.224, 11.507], [1.22, 8.806, 6.589], [1.659, 5.148, 12.417], [5.207, 5.352, 10.426], [9.922, 4.499, 5.853], [8.8, 5.603, 5.457], [1.813, 5.718, 7.701], [5.887, 7.891, 8.405], [10.146, 6.19, 10.753], [1.048, 3.647, 12.225], [4.288, 9.839, 12.894], [4.932, 5.23, 7.856], [3.539, 5.602, 5.634], [9.099, 8.074, 12.56], [0.681, 1.098, 12.651], [0.9, 5.006, 5.336], [4.871, 9.406, 10.263], [0.718, 8.989, 9.704], [7.842, 8.268, 10.103], [6.581, 8.874, 12.296], [4.967, 3.49, 5.942], [1.839, 7.519, 5.847], [9.649, 7.496, 15.237], [8.409, 1.913, 5.819], [7.998, 6.759, 7.694], [3.024, 1.074, 8.18], [6.551, 4.919, 21.62], [7.662, 3.169, 21.329], [3.148, 10.021, 19.153], [10.384, 10.167, 21.132], [1.191, 4.974, 19.491], [7.993, 1.42, 23.143], [3.088, 1.282, 14.761], [5.184, 1.417, 23.095], [10.383, 3.162, 21.127], [3.886, 10.166, 22.718], [9.117, 1.187, 19.277], [2.414, 10.166, 21.326], [7.664, 10.171, 21.33], [10.547, -0.142, 18.818], [1.299, 1.416, 21.608], [1.99, 2.812, 17.082], [1.301, 8.416, 21.611], [2.742, 8.418, 23.141], [2.742, 1.419, 23.134], [9.139, 3.167, 22.716], [1.301, 4.915, 21.61], [5.359, 3.062, 18.863], [4.452, 8.073, 15.699], [6.437, 1.481, 19.41], [6.552, 8.421, 21.618], [9.696, 8.505, 18.279], [5.632, 8.557, 17.517], [7.096, 3.407, 17.702], [5.135, 10.169, 21.135], [4.494, 6.257, 19.241], [0.316, 6.792, 18.831], [9.138, 10.169, 22.718], [7.995, 4.918, 23.145], [8.779, 8.932, 16.548], [10.436, 1.418, 23.088], [5.185, 4.918, 23.094], [2.413, 6.666, 21.327], [6.548, 1.42, 21.619], [9.101, 9.76, 14.541], [6.238, 5.001, 19.483], [3.887, 6.666, 22.719], [3.884, 3.166, 22.718], [7.812, 1.307, 17.851], [10.382, 6.666, 21.128], [5.185, 8.416, 23.091], [7.358, 7.552, 16.864], [2.742, 4.916, 23.14], [4.464, -0.236, 17.556], [5.332, 6.333, 17.498], [9.141, 6.667, 22.719], [7.995, 8.423, 23.145], [1.46, 6.811, 17.23], [2.058, 3.197, 18.977], [3.714, 4.423, 18.978], [5.134, 6.667, 21.135], [10.437, 4.915, 23.084], [5.134, 3.167, 21.136], [2.414, 3.168, 21.323], [10.437, 8.412, 23.087], [4.955, 2.59, 16.748], [7.096, 10.025, 17.16], [9.202, 5.808, 18.277], [9.61, 0.275, 17.066], [3.326, 1.308, 16.74], [3.869, 8.156, 18.873], [7.663, 6.67, 21.335], [6.483, 3.371, 15.495], [7.362, 5.615, 17.687], [1.394, 8.677, 19.545], [1.926, -0.087, 17.617], [7.465, 2.958, 13.526], [7.395, 5.045, 15.776], [5.08, 4.29, 14.319], [4.809, 6.192, 14.942], [3.675, 1.767, 18.953], [9.739, 3.273, 15.588], [8.018, 4.366, 12.214], [0.996, 8.679, 13.766], [8.574, 1.127, 13.716], [2.884, 3.279, 14.383], [2.4, 10.492, 12.639], [6.276, 8.138, 19.397], [7.932, 1.936, 15.834], [8.601, 5.759, 10.924], [2.546, 8.346, 15.044], [2.26, 5.232, 13.919], [0.563, 5.437, 15.94], [1.312, 1.345, 19.575]]}, "run_times": ["melt and quench of 2 cells with the learned potential PET-MAD, 64 runs (160 atoms): 2,447 to 7,797 s each on 4 vCPUs (AMD EPYC, Intel Xeon).", "r²SCAN relaxation, 121 runs (160 atoms): 114 to 1,939 s each on 16 vCPUs (AMD EPYC, Intel Xeon).", "HSE06 single point, 3 runs (160 atoms): 553 to 1,151 s each on 16 vCPUs (AMD EPYC, Intel Xeon)."]}